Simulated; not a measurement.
{"formula": "Y3MgIn4Te8", "space_group": "R-3m", "property": "electric field gradients and quadrupole couplings", "method": {"name": "r²SCAN+rVV10", "program": "dft", "known_error": "In our tests on 74 crystals, 83 quadrupole couplings of various elements lay typically 10% from the measured ones, and within 25% four times in five, though small ones can be far off."}, "notes": ["The gradients are for atoms at rest. Vzz is the tensor's principal value of largest size. A coupling is the size of eQVzz/h, for the isotope's tabulated quadrupole moment Q (Stone, IAEA, INDC(NDS)-0833, 2021). A site's number counts its element's sites in the structure's order.", "Spin–orbit coupling is left out, which can move the gradients at and beside In and Te. In our tests it moved some heavy elements' by next to nothing, and Bi's in Bi₂Se₃ by over half."], "caution": "Some of these results are doubtful; see the notes after them.", "structure": {"cell": {"a": 8.713, "c": 23.254}, "sites": [["Y", "9d", 0.5, 0, 0.5], ["Mg", "3b", 0, 0, 0.5], ["In", "3a", 0, 0, 0], ["In", "9e", 0.5, 0, 0], ["Te", "6c", 0, 0, 0.2433], ["Te", "18h", 0.1642, 0.8358, 0.5746]], "relaxed_in": "r²SCAN+rVV10", "starting_structure": "a calculated one from the Alexandria database"}, "values": {"sites": {"Y": {"Vzz_1e21_V_per_m2": 1.03, "asymmetry": 0.05}, "Mg": {"Vzz_1e21_V_per_m2": -0.15, "asymmetry": 0.0, "isotope": "25Mg", "quadrupole_coupling_size_MHz": 0.702, "highest_NQR_line_MHz": 0.211}, "In1": {"Vzz_1e21_V_per_m2": -0.63, "asymmetry": 0.0, "Vzz_axis": "along c", "isotope": "115In", "quadrupole_coupling_size_MHz": 11.7, "highest_NQR_line_MHz": 1.95}, "In2": {"Vzz_1e21_V_per_m2": -1.03, "asymmetry": 0.15, "Vzz_axis": "at 74° to its shortest bond (to Te)", "isotope": "115In", "quadrupole_coupling_size_MHz": 19.3, "highest_NQR_line_MHz": 3.21}, "Te1": {"Vzz_1e21_V_per_m2": 9.5, "asymmetry": 0.0}, "Te2": {"Vzz_1e21_V_per_m2": 11.8, "asymmetry": 0.31}}}, "ground_state": {"method": "r²SCAN+rVV10", "program": "dft", "energy_above_hull_meV_per_atom": 53, "magnetic_order": "none"}, "notes_on_the_results": {"notes": ["By Löwdin's projections, In1's p orbital along the axis of Vzz holds 0.42 electrons, and the two across it 0.38 each on average; In2's p orbital along the axis of Vzz holds 0.43 electrons, and the two across it 0.39 each on average. These counts move charge from anions to cations, so they compare only between sites with like neighbours, and to about 0.03 electron. In our tests an imbalance of under 0.2 electron followed the gradient poorly.", "At Y, Mg, Te1 and Te2, a coarser mesh of k-points may change the gradient by up to a quarter, or by 0.04 × 10²¹ V/m² where it is small."]}, "run_times": {"this_property": ["r²SCAN+rVV10 single point with electric field gradients, 2 runs (16 atoms): 23 s (6×6×6 k-mesh) and 52 s (432 k-points) on 16 vCPUs (Intel Xeon).", "r²SCAN+rVV10 single point (16 atoms, 448 k-points): 44 s on 16 vCPUs (Intel Xeon).", "Together these used 32 vCPU-minutes."]}}